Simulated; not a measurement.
{"formula": "MgSeO3", "space_group": "Pnma", "property": "lattice thermal conductivity", "of": {"temperature_K": 600}, "method": {"name": "the phonons' Boltzmann equation with three-phonon, four-phonon and isotope scattering, and wave-like tunnelling between branches, on forces from r²SCAN", "program": "The DFT code, phono3py 4.13 and FourPhonon 1.3, with our own scripts for the force constants", "known_error": "In our test of r²SCAN near 300 K on 7 crystals with such strongly damped phonons, it was typically a factor of 1.4 from the measured value, and mostly too low."}, "notes": ["The crystal is taken as perfectly ordered, and any mixing of its elements on one kind of site, as in a solid solution, would usually lower the conductivity, and greatly if their masses differ widely.", "The conductivity is a mean over directions, for the perfect lattice as it is at 0 K, whether or not that survives to this temperature.", "The force constants were fitted to the forces in 70 randomly displaced supercells, with Born charges found by perturbation theory with r²SCAN.", "The strongest bonds set the cubic forces' share, which says little of a loosely held atom.", "The carriers' medians are weighted by the heat that each mode carries, and that of the free path needn't be the product of the other two. These medians follow whichever modes still carry the heat, so more scattering can raise them.", "Branches are counted from the lowest at each wavevector.", "The phonons' mesh has 315 wavevectors, and a listed mode's share of the heat is that of all its equivalent wavevectors together. The modes nearest Γ also stand for the longer waves that the mesh misses, so their shares, and those of the lowest frequencies, depend on the mesh.", "Tunnelling between branches is in the conductivity, and is left out of the shares of the heat and of the medians.", "The grains' walls are taken to scatter every phonon. The values by axis within one grain have the bulk crystal's tunnelling.", "An element's sites are numbered in the order in which the structure lists them.", "Wavevectors q are in the reciprocal axes of the conventional cell.", "The remaining notes are on the crystal's structure and ground state.", "A real form can lie above another if it is made at high pressure or temperature. DFT can also misrank two forms, as r²SCAN puts rutile above anatase, and hcp Co above bcc.", "The gap in r²SCAN is typically 20 to 30% too narrow, by our tests."], "caution": "Some of these results are doubtful; see the notes after them.", "values": {"conductivity_W_per_m_K": 3.1, "conductivity_by_axis_W_per_m_K": {"a": 3.1, "b": 3.3, "c": 3.0}, "isotopically_pure_conductivity_W_per_m_K": 3.2, "conductivity_in_100_nm_grains_W_per_m_K": 2.7, "conductivity_by_axis_within_one_100_nm_grain_W_per_m_K": {"a": 2.6, "b": 2.9, "c": 2.7}, "frequency_below_which_heat_is_carried_in_100_nm_grains_cm-1": {"50%": 92, "90%": 257}, "percent_of_heat_by_the_lowest_three_branches_in_100_nm_grains": 66, "lattice_thermal_diffusivity_mm2_per_s": 0.94, "isochoric_heat_capacity_MJ_per_m3_K": 3.35, "heat_carriers": {"median_free_path_nm": 10, "median_speed_km_per_s": 3.2, "median_lifetime_ps": 2.8, "percent_of_heat_capacity_that_carries_half_the_heat": 1.1}, "frequency_below_which_heat_is_carried_cm-1": {"50%": 83, "90%": 243}, "percent_of_heat_by_frequency_cm-1": {"0 to 50": 24, "50 to 100": 37, "100 to 150": 18, "150 to 200": 6, "200 to 250": 6, "250 to 300": 3, "300 to 350": 1, "350 to 400": 1, "over 400": 4}, "percent_of_heat_by_branch": {"1": 28, "2": 22, "3": 21, "4": 4, "5": 2, "6": 1, "7 to 60": 22}, "modes_that_carry_the_most_heat": [{"branch": 3, "at": "q = (1/7, 0, 0)", "equivalent_wavevectors": 2, "frequency_cm-1": 49, "speed_km_per_s": 6.0, "lifetime_ps": 10, "percent_of_heat": 2.9}, {"branch": 1, "at": "q = (0, 1/5, 0)", "equivalent_wavevectors": 2, "frequency_cm-1": 32, "speed_km_per_s": 3.6, "lifetime_ps": 24, "percent_of_heat": 2.7}, {"branch": 3, "at": "q = (1/7, 1/5, 0)", "equivalent_wavevectors": 4, "frequency_cm-1": 68, "speed_km_per_s": 5.2, "lifetime_ps": 6.2, "percent_of_heat": 2.4}, {"branch": 2, "at": "q = (1/7, 0, 0)", "equivalent_wavevectors": 2, "frequency_cm-1": 29, "speed_km_per_s": 3.5, "lifetime_ps": 24, "percent_of_heat": 2.4}, {"branch": 3, "at": "q = (1/7, 0, 1/9)", "equivalent_wavevectors": 4, "frequency_cm-1": 67, "speed_km_per_s": 5.8, "lifetime_ps": 4.9, "percent_of_heat": 2.2}, {"branch": 3, "at": "q = (1/7, 1/5, 1/9)", "equivalent_wavevectors": 8, "frequency_cm-1": 86, "speed_km_per_s": 5.4, "lifetime_ps": 2.9, "percent_of_heat": 2.1}, {"branch": 1, "at": "q = (1/7, 1/5, 1/9)", "equivalent_wavevectors": 8, "frequency_cm-1": 47, "speed_km_per_s": 3.2, "lifetime_ps": 7.7, "percent_of_heat": 1.9}, {"branch": 3, "at": "q = (0, 0, 1/9)", "equivalent_wavevectors": 2, "frequency_cm-1": 48, "speed_km_per_s": 6.3, "lifetime_ps": 6.8, "percent_of_heat": 1.9}], "heat_capacity_weighted_anharmonic_linewidth_percent_of_frequency": 4.2, "cubic_forces_at_classical_thermal_displacements_percent_of_harmonic": 20, "four_phonon_percent_of_heat_carrying_phonons_scattering": 8, "tunnelling_percent_of_conductivity": 17}, "structure": {"cell": {"a": 5.933, "b": 7.663, "c": 5.004}, "sites": [["Mg", "4a", 0, 0, 0], ["Se", "4c", 0.0224, 0.25, 0.4819], ["O", "4c", 0.0691, 0.25, 0.8208], ["O", "8d", 0.1825, 0.0787, 0.3619]], "relaxed_in": "r²SCAN", "starting_structure": "a calculated one from the Materials Project"}, "ground_state": {"method": "r²SCAN", "program": "dft", "energy_above_hull_meV_per_atom": 37, "magnetic_order": "none"}, "notes_on_the_results": {"notes": ["The conductivity would be 8% higher without four-phonon scattering, and unchanged in the relaxation-time approximation.", "Our own correction for the longest sound waves, which phono3py's mesh samples poorly, gives 11% of the conductivity.", "Tunnelling isn't calculated again for the mean values without four-phonon scattering, with one isotope of each element and in grains, but is held at 0.52 W/(m K).", "By the fitted force constants, the lowest optical mode at Γ is 140 cm⁻¹, moving the atoms mostly along b, with 73% of its kinetic energy on Se, 17% on O (12% on O2) and 10% on Mg; and the lowest mode of the waves that double the cell, at q = (0, 1/2, 0), is 75 cm⁻¹, moving the atoms mostly along a, with 57% of its kinetic energy on Se, 29% on O (20% on O2) and 14% on Mg.", "At 600 K its phonons are strongly damped. Heat then also shifts their frequencies, which is left out, and can change the value by a third or more.", "A separate calculation of its harmonic spectrum, by frozen waves, found no imaginary mode at its own wavevectors.", "The remaining notes are on the crystal's structure and ground state.", "The crystal lies 37 meV per atom above another structure of this formula, one built by analogy with a form of NiSeO₃, in space group C2/c."]}, "run_times": {"this_property": ["Drawing of randomly displaced supercells: 2 s on 4 vCPUs (Intel Xeon).", "r²SCAN single point, 68 runs: from 9 s (60 atoms, 2×2×2 k-mesh) to 27 s (100 atoms, 2×2×2 k-mesh) on 16 vCPUs (AMD EPYC), summing to 19 min.", "r²SCAN single point, 6 runs (60 atoms): from 16 s (4 k-points) to 23 s (6 k-points) on 4 vCPUs (AMD EPYC), summing to 2.0 min.", "r²SCAN DFPT permittivity and Born charges with their ground state (20 atoms, 54 k-points, further k-points of its own for the field's response): 9 s on 16 vCPUs (AMD EPYC).", "phono3py and FourPhonon, phonon Boltzmann transport with three-phonon scattering and randomly sampled four-phonon processes, after a fit of force constants to given forces (20 atoms, 315 three-phonon q-points): 7.6 min on 16 vCPUs (Intel Xeon).", "Together these used 7.2 vCPU-hours."]}}